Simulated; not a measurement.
{"formula": "La4Zr3O12", "space_group": "P1", "property": "point defect", "of": {"defect": "Ni on Zr's site", "site": ["Zr", "1a", 0.8445, 0.7008, 0.4631]}, "method": {"name": "r²SCAN supercell at one k-point, searched from several starting structures in PBEsol, relaxed in VASP, given its energies by single points in our DFT code, corrected for its size, and set against HSE06's band edges", "program": "VASP 6.6.1 for the supercells' structures, with our DFT code for their energies, our DFT code for the band edges and the permittivity, and pydefect 0.10.1 for the correction", "known_error": "Twenty-nine levels of Ti to Cu, nearly all in tetrahedral semiconductors, were 0.2 eV from measured ones on average, but both in gaps of over 3.5 eV were 0.8 too high; formation energies were 0.5 eV off for Schottky and Frenkel pairs, nearly all in halides, and a like calculation of neutral oxygen vacancies was 0.8 eV off. All those tests but the oxygen vacancies' had VASP's energies for the supercells, and not our DFT code's. The cells weren't relaxed again in our DFT code, which would usually change the energies only slightly. A capture's relaxation and emission peak are more sensitive to that."}, "notes": ["The remaining notes are on the crystal's structure and ground state.", "The gap in r²SCAN is typically 20 to 30% too narrow, by our tests."], "caution": "Some of these results are doubtful; see the notes after them.", "values": {"host_band_gap_eV": 5.47, "stable_charges": null, "transition_levels": [{"charges": "+4/+3", "above_valence_band_eV": 0.59, "below_conduction_band_eV": 4.89}, {"charges": "+3/+1", "above_valence_band_eV": 1.15, "below_conduction_band_eV": 4.32}, {"charges": "+1/0", "above_valence_band_eV": null, "below_conduction_band_eV": null}, {"charges": "0/-1", "above_valence_band_eV": null, "below_conduction_band_eV": null}, {"charges": "-1/-2", "above_valence_band_eV": 2.17, "below_conduction_band_eV": 3.31}, {"charges": "-2/-3", "above_valence_band_eV": 3.97, "below_conduction_band_eV": 1.51}, {"charges": "-3/-4", "above_valence_band_eV": 4.77, "below_conduction_band_eV": 0.7}], "formation_energy_with_fermi_level_at_valence_band_top_eV": {"+4": -1.98, "+3": -1.4, "+2": -0.21, "+1": 0.91, "0": null, "-1": 3.98, "-2": 6.15, "-3": 10.12, "-4": 14.89}, "formation_energy_with_fermi_level_in_mid_gap_eV": 0.68, "growth_for_these_energies": {"favours_the_defect": "most", "chemical_potentials_from_elements_at_0_K_eV": {"Ni": -1.58, "Zr": -9.5}, "in_equilibrium_with": ["the phases into which the crystal would decompose, in its place", "O₂ gas at 1000 K and 1 bar", "solid La₂Zr₂O₇ from the Materials Project", "solid LaNiO₃ from the Materials Project"]}, "unpaired_electrons": {"+4": 2, "+3": 1, "+1": 1, "0": 0, "-1": 1, "-2": 2, "-3": 1, "-4": 0}, "capture_of_a_carrier": {"charge_before": -1, "captures": "electron", "zero_phonon_line_eV": 3.3, "relaxation_energy_eV": 1.3, "mean_phonon_energy_meV": 63, "huang_rhys_factor": 20.5, "classical_barrier_to_nonradiative_capture_eV": 0.77, "emission_peak_if_radiative_eV": 2.0, "emission_width_at_300_K_eV": 0.74}}, "structure": {"cell": {"a": 6.622, "b": 6.635, "c": 6.638, "alpha": 98.03, "beta": 98.81, "gamma": 100.44}, "sites": [["La", "1a", 0, 0, 0], ["La", "1a", 0.0981, 0.2662, 0.5671], ["La", "1a", 0.4024, 0.788, 0.7201], ["La", "1a", 0.5629, 0.0938, 0.2636], ["Zr", "1a", 0.3245, 0.5352, 0.1561], ["Zr", "1a", 0.7177, 0.4068, 0.8758], ["Zr", "1a", 0.8445, 0.7008, 0.4631], ["O", "1a", 0.023, 0.3791, 0.9584], ["O", "1a", 0.1016, 0.9446, 0.6737], ["O", "1a", 0.1052, 0.5824, 0.4159], ["O", "1a", 0.275, 0.2513, 0.2676], ["O", "1a", 0.2855, 0.81, 0.0546], ["O", "1a", 0.3974, 0.4544, 0.8392], ["O", "1a", 0.5244, 0.7588, 0.4076], ["O", "1a", 0.6384, 0.0971, 0.9184], ["O", "1a", 0.663, 0.4872, 0.1846], ["O", "1a", 0.7522, 0.3183, 0.5696], ["O", "1a", 0.7701, 0.6994, 0.7692], ["O", "1a", 0.8801, 0.9529, 0.3097]], "relaxed_in": "r²SCAN", "starting_structure": "a guess, made by putting other elements into another crystal's structure, and relaxing or resizing it with learned potentials"}, "ground_state": {"method": "r²SCAN", "program": "our DFT code", "energy_above_hull_meV_per_atom": 65, "magnetic_order": "none"}, "notes_on_the_results": {"notes": ["Charges from +4 to −4 were calculated, in a supercell of 57 atoms whose images lie 9.5 Å apart. There, at one mean-value k-point, away from Γ, VASP relaxed 56 defect structures with PBEsol, and then, with r²SCAN, the best at each charge that the defect held. A relaxation stops, often at its first step in the second functional, once it is predicted to gain under 4 meV more in the first or 8 meV in the second, and that gain is counted. One that runs out of steps may have up to 50 meV left. The size correction (after Kumagai and Oba) uses a static permittivity of 22 to 30 by axis. Of three sites it is on the one that is lowest at a charge of −2, by 0.28 and 0.59 eV in PBEsol. Its other charges were started only there, and on another site its levels may differ.", "Aligned by the mean electrostatic potential, HSE06's valence-band top lies 0.70 eV below r²SCAN's, and its conduction-band bottom 0.38 eV above r²SCAN's, whose gap is 4.39 eV with the supercell's settings. Unless it is said below, a deep level stays put while those edges move, so its depth changes by that edge's shift.", "The formation energies and levels are from single points in our DFT code with r²SCAN, at the same k-point, on the structures that VASP relaxed: the perfect cell's and the defect's at charges of +4, +3, +2, +1, 0, −1, −2, −3 and −4. The elements' energies are our DFT code's too, as the chemical potentials are. The structures, the spins, the orbitals that decide which states count and the relaxation that follows a capture are VASP's. So are r²SCAN's own gap and band edges above, and the energy by which the perfect crystal traps a carrier, which therefore compares only roughly with the energies here.", "The level (+3/+1) takes more than one electron at once, but there the charge +2 lies 0.03 eV higher, so near that a negative U isn't shown.", "At a charge of −2, with two unpaired electrons and 85% of the atoms' spin on one Ni, it has 4 O at 1.94 to 2.15 Å, where Zr had 6 O at 2.07 to 2.26 Å (of which 2 O are now 3.10 to 3.17 Å away), and lies 0.6 Å off the site. At a charge of −3, with one unpaired electron and 88% of the atoms' spin on one Ni, it has 3 O at 1.87 to 1.98 Å, where Zr had 6 O at 2.07 to 2.26 Å (of which 3 O are now 2.87 to 3.73 Å away), and lies 1.2 Å off the site, and 2 O atoms have moved 0.5 to 0.7 Å away from the defect's site. At a charge of −1, with one unpaired electron and 84% of the atoms' spin on one Ni, it has 4 O at 1.83 to 1.93 Å, where Zr had 6 O at 2.07 to 2.26 Å (of which 2 O are now 3.22 to 3.38 Å away), and lies 0.7 Å off the site. At a charge of −4, it has 2 O at 1.82 Å, where Zr had 6 O at 2.07 to 2.26 Å (of which 4 O are now 2.76 to 3.89 Å away), and lies 1.5 Å off the site, and one O atom has moved 0.8 Å away from the defect's site. At a charge of +1, with one unpaired electron and 77% of the atoms' spin on one Ni, it has 5 O at 1.87 to 2.04 Å, where Zr had 6 O at 2.07 to 2.26 Å (of which 2 O are now 2.90 to 3.30 Å away), and lies 0.9 Å off the site, and one O atom has moved 1.1 Å towards the defect's site, and two O have formed a bond of 1.49 Å.", "At a charge of 0 it or the atoms near it can rearrange, but the best such structure that was found misses being stable by 0.30 eV where it comes nearest: it has 5 O at 1.80 to 1.97 Å, where Zr had 6 O at 2.07 to 2.26 Å (of which 1 O is now 3.16 Å away), and lies 0.4 Å off the site.", "These energies put the crystal 65 meV per atom above its competing phases of other formulas, so it is taken as level with them, which narrows the chemical potentials' range or fixes them.", "At a charge of −1 the defect can capture an electron from the conduction-band bottom, which frees 3.30 eV. The atoms then move, by 2.7 amu^½ Å in mass-weighted distance, and give 1.30 eV to phonons, so the emission peaks at 2.00 eV. Of that relaxation, 0.40 eV is the correction for the cell's size, mostly for the ions' polarisation beyond it. The motion and its forces are only those within the cell. By the forces that set off that motion, the phonons' mean energy is 63 meV, and so the Huang–Rhys factor is 21. That makes the band 0.68 eV wide at half its height in the cold, and 0.74 eV at 300 K. The two states' parabolas cross 0.77 eV up, which is the classical barrier to capture without light. Any error in HSE06's gap passes into these energies. Stiff modes rule the phonons' mean energy, so the Huang–Rhys factor is a lower bound. This isn't the light of a transition within Ni's own d or f shells, which wasn't calculated. The electron is taken from its band's edge, though by this method it first traps itself in this crystal, by 0.66 eV, which would lower the zero-phonon line by as much. In our tests in GaN, this method's emission peaks were 0.15 to 0.9 eV too low.", "Where Ni has a partly filled d or f shell, its levels are less sure, since r²SCAN misplaces such a shell. Much of the conduction-band bottom lies on La, whose 4f levels r²SCAN misplaces, so the defect's levels are less sure than usual.", "The closed shell at a charge of 0 came out unstable beside a stable open one, from whose structure it wasn't started. So a lower form or spin of it may have been missed, and its energy and levels aren't settled.", "These numbers aren't settled, and are only for information. The charges that came out stable are +4, +3, +1, −1, −2, −3 and −4. With the Fermi level at the valence-band top, the formation energy came out at 2.75 eV at a charge of 0. Counted from the valence-band top, the runs put the level (+1/−1) at 1.54 eV.", "O₂ is taken as no richer than at 1000 K and 1 bar, and all else is at 0 K. With the Fermi level less than 0.50 eV above the valence-band top, or less than 2.40 eV below the conduction-band bottom, its energy is below zero, so it would form until it had pushed the Fermi level back. No growth is in equilibrium with so unstable a crystal. Its own atoms' chemical potentials are on average 0.06 eV higher than those that are used, and one element's may be many times that, which would shift the formation energies, but not the levels.", "The size correction reaches 1.8 eV, so the energy at a charge of −4 is less sure. The level (+4/+3) lies inside r²SCAN's own valence band, and would leave the gap if it moved with that edge to HSE06's. By this method, the last hole at a charge of +4 and +3 is bound hardly more deeply, if at all, than one that traps itself in the perfect crystal, which gains 1.03 eV with its self-interaction avoided. So it may belong or pass to the host, and those charges may not be stable. By this method, the last electron at a charge of −4 is bound hardly more deeply, if at all, than one that traps itself in the perfect crystal, which gains 0.66 eV with its self-interaction avoided. So it may belong or pass to the host, and that charge may not be stable. Its structure at a charge of +4 and +3 isn't described here, and may differ by bonds that are broken or made. No charge more positive than +4 was calculated, though it may reach one, so a level may be missing, and the formation energy too high. Only the nearest neighbours are listed, so longer bonds may be left out. HSE06 often makes so wide a gap too narrow, by a few tenths of an eV or, in the widest, by over 2 eV, so levels may lie further from one edge or both than is given, and one just inside the true gap may be missed. The edges' error also passes into the formation energies of charged states, and of those with a shallow or localised carrier.", "The remaining notes are on the crystal's structure and ground state.", "Another structure of this formula, one built by analogy with a form of Y₄Zr₃O₁₂, in space group P-1, lies 24 meV per atom below the crystal."]}, "run_times": {"this_property": ["Our DFT code, r²SCAN single point (19 atoms, 36 k-points): 22 s on 4 vCPUs (AMD EPYC).", "Our DFT code, HSE06 single point with band energies (19 atoms, 3×3×3 k-mesh, bands at 6 k-points): 2.9 min on 16 vCPUs (AMD EPYC).", "Our DFT code, r²SCAN single point with band energies (19 atoms, 75 k-points, bands at 4 k-points): 12 s on 16 vCPUs (AMD EPYC).", "Our DFT code, r²SCAN DFPT Γ-point phonons, permittivity and Born charges with their ground state (19 atoms, 36 k-points, further k-points of its own for the field's response): 81 s on 16 vCPUs (AMD EPYC).", "pydefect, finite-size charge corrections, 66 runs: 2 to 4 s each on 4 vCPUs, summing to 2.5 min.", "Our DFT code, r²SCAN single point, 10 runs (57 atoms, 1 k-point): from 14 s to 54 s (spin-polarised, charged cell) on 4 vCPUs (Intel Xeon), summing to 5.3 min.", "Its runs, timed or not, include those on the perfect crystal, and any on an element, but not those behind its hull of competing phases."]}}